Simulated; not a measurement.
{"formula": "BiNi2Te3", "space_group": "C2/m", "property": "optical response and colour of a metal", "method": {"name": "r²SCAN+rVV10", "program": "dft", "known_error": "In our tests on 21 metals, its reflectance near 633 nm missed the measured one by 4 percentage points in the median, but by 19 to 28 in copper, TiN and AuAl₂, and in an earlier test by 38 in VN."}, "notes": ["The spectrum is that of independent particles, without local fields or spin–orbit coupling. The free electrons' damping isn't calculated, but taken as 0.1 eV. The transitions between bands are smeared by 0.1 eV, and their lifetimes, which would smooth peaks and dips, are left out.", "A reflectance is a flat surface's at normal incidence, and the colour is that of its mirror reflection in daylight. They and ε are means over polarisations. The film is free-standing and has that mean ε, and the sunlight is AM1.5G. The sphere is far smaller than the wavelength, and a value for a range is a mean over photon energy.", "Local fields would change ε most for light polarised perpendicular to its layers.", "The lowest plasmon is taken as the first energy at which ε₁ rises through zero with an ε₂ under 2, or under 5 if that zero is sharp. The strongest peak of energy loss can lie far higher. Over 8 eV ε₁ often grazes zero, so the plasmon can be many eV wide, and another zero could have counted. Its energy hasn't been tested against measurement."], "structure": {"cell": {"a": 12.873, "b": 3.85, "c": 12.732, "beta": 117.04}, "sites": [["Bi", "4i", 0.1072, 0, 0.2324], ["Ni", "4i", 0.1254, 0, 0.8841], ["Ni", "4i", 0.3701, 0, 0.6132], ["Te", "4i", 0.1509, 0, 0.5266], ["Te", "4i", 0.3525, 0, 0.9745], ["Te", "4i", 0.4101, 0, 0.2608]], "relaxed_in": "r²SCAN+rVV10", "starting_structure": "a guess, made by putting other elements into another crystal's structure, and relaxing or resizing it with learned potentials"}, "values": {"unscreened_plasma_energy_of_free_electrons_eV": 3.43, "least_unscreened_plasma_energy_over_polarisations_eV": 2.45, "polarisation_of_plasmon_and_onset": "in the direction in which the crystal conducts best", "lowest_plasmon_eV": 17.49, "interband_onset_eV": null, "reflectance_percent": {"450 nm": 56, "550 nm": 61, "633 nm": 61, "650 nm": 62}, "permittivity_at_633_nm": {"ε1": -5.9, "ε2": 23}, "interband_ε2": {"0.5 eV": 76, "0.75 eV": 50, "1 eV": 40, "1.25 eV": 32, "1.5 eV": 29, "2 eV": 22, "3 eV": 10, "5 eV": 6.8}, "plasmonic_quality_−ε1/ε2_at_633_nm": 0.26, "colour_CIELAB": {"L*": 82, "a*": -1, "b*": 4, "C*": 5}, "sunlight_absorbed_by_an_opaque_piece_percent": 38, "daylight_through_a_10_nm_film_percent": 22, "width_of_hyperbolic_range_eV": 0.0, "absorption_of_a_small_sphere_in_water_um2_per_um3": {"400 to 700 nm": 18, "700 to 1350 nm": 4.4}, "mean_interband_ε2_from_800_to_2500_nm": 42}, "ground_state": {"method": "r²SCAN+rVV10", "program": "dft", "energy_above_hull_meV_per_atom": 0, "magnetic_order": "none"}, "notes_on_the_results": {"notes": ["The free electrons' plasma energy is 3.43 eV (4.1 along b, 3.5 at 44° from a and 2.5 at 17° from c). The plasmon is given for light polarised in the direction in which the crystal conducts best. With the transitions between bands, the lowest plasmon lies at 17.49 eV, where that polarisation's ε₁ rises through zero and ε₂, with the free electrons' part, is 0.44.", "For light polarised in the direction in which the crystal conducts best, the ε₂ of the transitions between bands is already over 1 at 0.3 eV, the lowest energy that is looked at, so no onset is given. A clear window, in which it stays under 1 just above the plasmon, is looked for only where the plasmon lies under 5 eV.", "At 633 nm, depending on the polarisation, the reflectance runs from 57 to 64%, a contrast of 7 points.", "The absorption of a small sphere of it in water has no strong, clear peak between 0.5 and 5 eV, but rises to 67 μm² per μm³ by 5 eV. The sphere's plasmon needs ε₁ near −3.5 and a small ε₂.", "From 0.56 eV to 1.86 eV, ε₁ is negative for one polarisation and positive for another, and that is the widest of several such stretches. But to count as hyperbolic it has to be larger in size than ε₂ in both, and no such range is 0.05 eV wide. Within that stretch it comes nearest at 0.86 eV, where ε is −19 + 52i at 56° from a and 10 + 38i at 29° from c."]}, "run_times": {"this_property": ["r²SCAN+rVV10 single point with independent-particle optics (12 atoms, 240 k-points, 120-point k-mesh for the optics, 200 bands, k·p interpolation between the k-points): 2.6 min on 16 vCPUs (Intel Xeon)."]}}